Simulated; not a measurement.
{"series": "CH₃OH splitting across the bonds of organosilicate glass (SiCOH) with two methyl groups to three Si", "what_changes": "the bond", "about": "These values are gathered from the members' own records, and the series may have further members that aren't given here. A pair of members is compared in the methods that have both. The methods disagree on it if two put it in opposite orders, each by more than any stated margin, and it's otherwise too close to tell if one is within that margin. Signs are counted likewise. A percentage is null where the mean size is within the margin. Agreement between methods doesn't show that they're right.", "quantities": [{"quantity": "the lowest top over the free gas, in eV", "methods_and_checks": ["Plane-wave PAW DFT in VASP 6.6.1, at Γ, in periodic amorphous cells with no surface, which a learned potential quenched or annealed and DFT relaxed. The learned potential PET-MAD searched the bonds, and r²SCAN+rVV10 repeated a few. The other methods are single points at its structures. A molecule H–Y splits across a bond M–X, to give M–Y and X–H. It reacts, with no second one to help it, and energies have no zero-point term. A top is a path's highest saddle, and its barrier counts from the lowest minimum found before it, inside the film. A lowest value is among the few bonds that DFT repeated, and a typical one is a mean over about three near the potential's median. Energies over the free gas include the strain of making room in a cell of fixed volume, which a surface would spare, and which can outweigh the bonds' own energies in a dense film or for a large molecule. At a metal, Y usually ends among several cations, of which M is only one and needn't be the nearest, so a film's different bonds can give much the same products. In a silicate X may have no second Si, so that the reaction there cuts no bridge between two Si. These reactions missed our thin check against measurements: the lowest energies of reaction were about 1.1 eV (530%) too low, the measured ones lay between our lowest and typical ones, and one of three orders was wrong. In small molecules all four functionals put such tops about 0.2 eV (15%) under CCSD(T)'s, so their agreement doesn't bound the error. A typical value is also unsure by about 0.2 eV (11 to 27%), from the choice of bonds. In films with a metal, a harder search moved values by up to 0.4 eV (about half their size), and a large molecule's typical ones by far more."], "members": [{"member": "Si–CH₃", "r²SCAN+rVV10": 1.39, "r²SCAN": 1.7, "rev-vdW-DF2": 1.41, "PBE0-D3(BJ)": 1.5}, {"member": "Si–O", "r²SCAN+rVV10": 0.7, "r²SCAN": 1.03, "rev-vdW-DF2": 0.7, "PBE0-D3(BJ)": 0.8}], "agreement": {"margin": 0.1, "all methods": {"on_each_member's_sign": {"agree": 2, "disagree": 0}, "on_each_pair's_order": {"agree": 1, "disagree": 0}}, "r²SCAN against r²SCAN+rVV10": {"on_each_member's_sign": {"agree": 2, "disagree": 0}, "on_each_pair's_order": {"agree": 1, "disagree": 0}, "mean_difference": 0.32, "mean_absolute_difference_as_percent_of_the_mean_size": 30.6, "mean_absolute_difference_in_changes_between_members_as_percent_of_their_mean_size": 2.9}, "rev-vdW-DF2 against r²SCAN+rVV10": {"on_each_member's_sign": {"agree": 2, "disagree": 0}, "on_each_pair's_order": {"agree": 1, "disagree": 0}, "mean_difference": 0.01, "mean_absolute_difference_as_percent_of_the_mean_size": 1.0, "mean_absolute_difference_in_changes_between_members_as_percent_of_their_mean_size": 2.9}, "PBE0-D3(BJ) against r²SCAN+rVV10": {"on_each_member's_sign": {"agree": 2, "disagree": 0}, "on_each_pair's_order": {"agree": 1, "disagree": 0}, "mean_difference": 0.105, "mean_absolute_difference_as_percent_of_the_mean_size": 10.0, "mean_absolute_difference_in_changes_between_members_as_percent_of_their_mean_size": 1.4}}}, {"quantity": "the barrier at the bond with the lowest top, in eV", "methods_and_checks": ["Plane-wave PAW DFT in VASP 6.6.1, at Γ, in periodic amorphous cells with no surface, which a learned potential quenched or annealed and DFT relaxed. The learned potential PET-MAD searched the bonds, and r²SCAN+rVV10 repeated a few. The other methods are single points at its structures. A molecule H–Y splits across a bond M–X, to give M–Y and X–H. It reacts, with no second one to help it, and energies have no zero-point term. A top is a path's highest saddle, and its barrier counts from the lowest minimum found before it, inside the film. A lowest value is among the few bonds that DFT repeated, and a typical one is a mean over about three near the potential's median. Energies over the free gas include the strain of making room in a cell of fixed volume, which a surface would spare, and which can outweigh the bonds' own energies in a dense film or for a large molecule. At a metal, Y usually ends among several cations, of which M is only one and needn't be the nearest, so a film's different bonds can give much the same products. In a silicate X may have no second Si, so that the reaction there cuts no bridge between two Si. These reactions missed our thin check against measurements: the lowest energies of reaction were about 1.1 eV (530%) too low, the measured ones lay between our lowest and typical ones, and one of three orders was wrong. In small molecules all four functionals put such tops about 0.2 eV (15%) under CCSD(T)'s, so their agreement doesn't bound the error. A typical value is also unsure by about 0.2 eV (11 to 27%), from the choice of bonds. In films with a metal, a harder search moved values by up to 0.4 eV (about half their size), and a large molecule's typical ones by far more."], "members": [{"member": "Si–CH₃", "r²SCAN+rVV10": 2.0, "r²SCAN": 2.0, "rev-vdW-DF2": 1.97, "PBE0-D3(BJ)": 2.07}, {"member": "Si–O", "r²SCAN+rVV10": 1.28, "r²SCAN": 1.27, "rev-vdW-DF2": 1.18, "PBE0-D3(BJ)": 1.3}], "agreement": {"margin": 0.1, "all methods": {"on_each_member's_sign": {"agree": 2, "disagree": 0}, "on_each_pair's_order": {"agree": 1, "disagree": 0}}, "r²SCAN against r²SCAN+rVV10": {"on_each_member's_sign": {"agree": 2, "disagree": 0}, "on_each_pair's_order": {"agree": 1, "disagree": 0}, "mean_difference": -0.005, "mean_absolute_difference_as_percent_of_the_mean_size": 0.3, "mean_absolute_difference_in_changes_between_members_as_percent_of_their_mean_size": 1.4}, "rev-vdW-DF2 against r²SCAN+rVV10": {"on_each_member's_sign": {"agree": 2, "disagree": 0}, "on_each_pair's_order": {"agree": 1, "disagree": 0}, "mean_difference": -0.065, "mean_absolute_difference_as_percent_of_the_mean_size": 4.0, "mean_absolute_difference_in_changes_between_members_as_percent_of_their_mean_size": 9.7}, "PBE0-D3(BJ) against r²SCAN+rVV10": {"on_each_member's_sign": {"agree": 2, "disagree": 0}, "on_each_pair's_order": {"agree": 1, "disagree": 0}, "mean_difference": 0.045, "mean_absolute_difference_as_percent_of_the_mean_size": 2.7, "mean_absolute_difference_in_changes_between_members_as_percent_of_their_mean_size": 6.9}}}, {"quantity": "the lowest energy of reaction, in eV", "methods_and_checks": ["Plane-wave PAW DFT in VASP 6.6.1, at Γ, in periodic amorphous cells with no surface, which a learned potential quenched or annealed and DFT relaxed. The learned potential PET-MAD searched the bonds, and r²SCAN+rVV10 repeated a few. The other methods are single points at its structures. A molecule H–Y splits across a bond M–X, to give M–Y and X–H. It reacts, with no second one to help it, and energies have no zero-point term. A top is a path's highest saddle, and its barrier counts from the lowest minimum found before it, inside the film. A lowest value is among the few bonds that DFT repeated, and a typical one is a mean over about three near the potential's median. Energies over the free gas include the strain of making room in a cell of fixed volume, which a surface would spare, and which can outweigh the bonds' own energies in a dense film or for a large molecule. At a metal, Y usually ends among several cations, of which M is only one and needn't be the nearest, so a film's different bonds can give much the same products. In a silicate X may have no second Si, so that the reaction there cuts no bridge between two Si. These reactions missed our thin check against measurements: the lowest energies of reaction were about 1.1 eV (530%) too low, the measured ones lay between our lowest and typical ones, and one of three orders was wrong. In small molecules all four functionals put such tops about 0.2 eV (15%) under CCSD(T)'s, so their agreement doesn't bound the error. A typical value is also unsure by about 0.2 eV (11 to 27%), from the choice of bonds. In films with a metal, a harder search moved values by up to 0.4 eV (about half their size), and a large molecule's typical ones by far more."], "members": [{"member": "Si–CH₃", "r²SCAN+rVV10": -1.42, "r²SCAN": -1.34, "rev-vdW-DF2": -1.35, "PBE0-D3(BJ)": -1.31}, {"member": "Si–O", "r²SCAN+rVV10": -0.57, "r²SCAN": -0.27, "rev-vdW-DF2": -0.48, "PBE0-D3(BJ)": -0.51}], "agreement": {"margin": 0.1, "all methods": {"on_each_member's_sign": {"agree": 2, "disagree": 0}, "on_each_pair's_order": {"agree": 1, "disagree": 0}}, "r²SCAN against r²SCAN+rVV10": {"on_each_member's_sign": {"agree": 2, "disagree": 0}, "on_each_pair's_order": {"agree": 1, "disagree": 0}, "mean_difference": 0.19, "mean_absolute_difference_as_percent_of_the_mean_size": 19.1, "mean_absolute_difference_in_changes_between_members_as_percent_of_their_mean_size": 25.9}, "rev-vdW-DF2 against r²SCAN+rVV10": {"on_each_member's_sign": {"agree": 2, "disagree": 0}, "on_each_pair's_order": {"agree": 1, "disagree": 0}, "mean_difference": 0.08, "mean_absolute_difference_as_percent_of_the_mean_size": 8.0, "mean_absolute_difference_in_changes_between_members_as_percent_of_their_mean_size": 2.4}, "PBE0-D3(BJ) against r²SCAN+rVV10": {"on_each_member's_sign": {"agree": 2, "disagree": 0}, "on_each_pair's_order": {"agree": 1, "disagree": 0}, "mean_difference": 0.085, "mean_absolute_difference_as_percent_of_the_mean_size": 8.5, "mean_absolute_difference_in_changes_between_members_as_percent_of_their_mean_size": 5.9}}}, {"quantity": "a typical top over the free gas, in eV", "methods_and_checks": ["Plane-wave PAW DFT in VASP 6.6.1, at Γ, in periodic amorphous cells with no surface, which a learned potential quenched or annealed and DFT relaxed. The learned potential PET-MAD searched the bonds, and r²SCAN+rVV10 repeated a few. The other methods are single points at its structures. A molecule H–Y splits across a bond M–X, to give M–Y and X–H. It reacts, with no second one to help it, and energies have no zero-point term. A top is a path's highest saddle, and its barrier counts from the lowest minimum found before it, inside the film. A lowest value is among the few bonds that DFT repeated, and a typical one is a mean over about three near the potential's median. Energies over the free gas include the strain of making room in a cell of fixed volume, which a surface would spare, and which can outweigh the bonds' own energies in a dense film or for a large molecule. At a metal, Y usually ends among several cations, of which M is only one and needn't be the nearest, so a film's different bonds can give much the same products. In a silicate X may have no second Si, so that the reaction there cuts no bridge between two Si. These reactions missed our thin check against measurements: the lowest energies of reaction were about 1.1 eV (530%) too low, the measured ones lay between our lowest and typical ones, and one of three orders was wrong. In small molecules all four functionals put such tops about 0.2 eV (15%) under CCSD(T)'s, so their agreement doesn't bound the error. A typical value is also unsure by about 0.2 eV (11 to 27%), from the choice of bonds. In films with a metal, a harder search moved values by up to 0.4 eV (about half their size), and a large molecule's typical ones by far more."], "members": [{"member": "Si–CH₃", "note": "It's over 3 bonds.", "r²SCAN+rVV10": 1.74, "r²SCAN": 2.08, "rev-vdW-DF2": 1.76, "PBE0-D3(BJ)": 1.89}, {"member": "Si–O", "note": "It's over 3 bonds.", "r²SCAN+rVV10": 1.29, "r²SCAN": 1.64, "rev-vdW-DF2": 1.28, "PBE0-D3(BJ)": 1.4}], "agreement": {"margin": 0.1, "all methods": {"on_each_member's_sign": {"agree": 2, "disagree": 0}, "on_each_pair's_order": {"agree": 1, "disagree": 0}}, "r²SCAN against r²SCAN+rVV10": {"on_each_member's_sign": {"agree": 2, "disagree": 0}, "on_each_pair's_order": {"agree": 1, "disagree": 0}, "mean_difference": 0.345, "mean_absolute_difference_as_percent_of_the_mean_size": 22.8, "mean_absolute_difference_in_changes_between_members_as_percent_of_their_mean_size": 2.2}, "rev-vdW-DF2 against r²SCAN+rVV10": {"on_each_member's_sign": {"agree": 2, "disagree": 0}, "on_each_pair's_order": {"agree": 1, "disagree": 0}, "mean_difference": 0.005, "mean_absolute_difference_as_percent_of_the_mean_size": 1.0, "mean_absolute_difference_in_changes_between_members_as_percent_of_their_mean_size": 6.7}, "PBE0-D3(BJ) against r²SCAN+rVV10": {"on_each_member's_sign": {"agree": 2, "disagree": 0}, "on_each_pair's_order": {"agree": 1, "disagree": 0}, "mean_difference": 0.13, "mean_absolute_difference_as_percent_of_the_mean_size": 8.6, "mean_absolute_difference_in_changes_between_members_as_percent_of_their_mean_size": 8.9}}}, {"quantity": "a typical barrier, in eV", "methods_and_checks": ["Plane-wave PAW DFT in VASP 6.6.1, at Γ, in periodic amorphous cells with no surface, which a learned potential quenched or annealed and DFT relaxed. The learned potential PET-MAD searched the bonds, and r²SCAN+rVV10 repeated a few. The other methods are single points at its structures. A molecule H–Y splits across a bond M–X, to give M–Y and X–H. It reacts, with no second one to help it, and energies have no zero-point term. A top is a path's highest saddle, and its barrier counts from the lowest minimum found before it, inside the film. A lowest value is among the few bonds that DFT repeated, and a typical one is a mean over about three near the potential's median. Energies over the free gas include the strain of making room in a cell of fixed volume, which a surface would spare, and which can outweigh the bonds' own energies in a dense film or for a large molecule. At a metal, Y usually ends among several cations, of which M is only one and needn't be the nearest, so a film's different bonds can give much the same products. In a silicate X may have no second Si, so that the reaction there cuts no bridge between two Si. These reactions missed our thin check against measurements: the lowest energies of reaction were about 1.1 eV (530%) too low, the measured ones lay between our lowest and typical ones, and one of three orders was wrong. In small molecules all four functionals put such tops about 0.2 eV (15%) under CCSD(T)'s, so their agreement doesn't bound the error. A typical value is also unsure by about 0.2 eV (11 to 27%), from the choice of bonds. In films with a metal, a harder search moved values by up to 0.4 eV (about half their size), and a large molecule's typical ones by far more."], "members": [{"member": "Si–CH₃", "note": "It's over 3 bonds.", "r²SCAN+rVV10": 2.07, "r²SCAN": 2.1, "rev-vdW-DF2": 1.97, "PBE0-D3(BJ)": 2.15}, {"member": "Si–O", "note": "It's over 3 bonds.", "r²SCAN+rVV10": 1.79, "r²SCAN": 1.83, "rev-vdW-DF2": 1.72, "PBE0-D3(BJ)": 1.85}], "agreement": {"margin": 0.1, "all methods": {"on_each_member's_sign": {"agree": 2, "disagree": 0}, "on_each_pair's_order": {"agree": 1, "disagree": 0}}, "r²SCAN against r²SCAN+rVV10": {"on_each_member's_sign": {"agree": 2, "disagree": 0}, "on_each_pair's_order": {"agree": 1, "disagree": 0}, "mean_difference": 0.035, "mean_absolute_difference_as_percent_of_the_mean_size": 1.8, "mean_absolute_difference_in_changes_between_members_as_percent_of_their_mean_size": 3.6}, "rev-vdW-DF2 against r²SCAN+rVV10": {"on_each_member's_sign": {"agree": 2, "disagree": 0}, "on_each_pair's_order": {"agree": 1, "disagree": 0}, "mean_difference": -0.085, "mean_absolute_difference_as_percent_of_the_mean_size": 4.4, "mean_absolute_difference_in_changes_between_members_as_percent_of_their_mean_size": 10.7}, "PBE0-D3(BJ) against r²SCAN+rVV10": {"on_each_member's_sign": {"agree": 2, "disagree": 0}, "on_each_pair's_order": {"agree": 1, "disagree": 0}, "mean_difference": 0.07, "mean_absolute_difference_as_percent_of_the_mean_size": 3.6, "mean_absolute_difference_in_changes_between_members_as_percent_of_their_mean_size": 7.1}}}, {"quantity": "a typical energy of reaction, in eV", "methods_and_checks": ["Plane-wave PAW DFT in VASP 6.6.1, at Γ, in periodic amorphous cells with no surface, which a learned potential quenched or annealed and DFT relaxed. The learned potential PET-MAD searched the bonds, and r²SCAN+rVV10 repeated a few. The other methods are single points at its structures. A molecule H–Y splits across a bond M–X, to give M–Y and X–H. It reacts, with no second one to help it, and energies have no zero-point term. A top is a path's highest saddle, and its barrier counts from the lowest minimum found before it, inside the film. A lowest value is among the few bonds that DFT repeated, and a typical one is a mean over about three near the potential's median. Energies over the free gas include the strain of making room in a cell of fixed volume, which a surface would spare, and which can outweigh the bonds' own energies in a dense film or for a large molecule. At a metal, Y usually ends among several cations, of which M is only one and needn't be the nearest, so a film's different bonds can give much the same products. In a silicate X may have no second Si, so that the reaction there cuts no bridge between two Si. These reactions missed our thin check against measurements: the lowest energies of reaction were about 1.1 eV (530%) too low, the measured ones lay between our lowest and typical ones, and one of three orders was wrong. In small molecules all four functionals put such tops about 0.2 eV (15%) under CCSD(T)'s, so their agreement doesn't bound the error. A typical value is also unsure by about 0.2 eV (11 to 27%), from the choice of bonds. In films with a metal, a harder search moved values by up to 0.4 eV (about half their size), and a large molecule's typical ones by far more."], "members": [{"member": "Si–CH₃", "note": "It's over 3 bonds.", "r²SCAN+rVV10": -1.27, "r²SCAN": -1.2, "rev-vdW-DF2": -1.19, "PBE0-D3(BJ)": -1.15}, {"member": "Si–O", "note": "It's over 3 bonds.", "r²SCAN+rVV10": 0.07, "r²SCAN": 0.42, "rev-vdW-DF2": 0.17, "PBE0-D3(BJ)": 0.14}], "agreement": {"margin": 0.1, "all methods": {"on_each_member's_sign": {"agree": 1, "disagree": 0, "too_close_to_tell": 1}, "on_each_pair's_order": {"agree": 1, "disagree": 0}}, "r²SCAN against r²SCAN+rVV10": {"on_each_member's_sign": {"agree": 1, "disagree": 0, "too_close_to_tell": 1}, "on_each_pair's_order": {"agree": 1, "disagree": 0}, "mean_difference": 0.21, "mean_absolute_difference_as_percent_of_the_mean_size": 31.3, "mean_absolute_difference_in_changes_between_members_as_percent_of_their_mean_size": 20.9}, "rev-vdW-DF2 against r²SCAN+rVV10": {"on_each_member's_sign": {"agree": 1, "disagree": 0, "too_close_to_tell": 1}, "on_each_pair's_order": {"agree": 1, "disagree": 0}, "mean_difference": 0.09, "mean_absolute_difference_as_percent_of_the_mean_size": 13.4, "mean_absolute_difference_in_changes_between_members_as_percent_of_their_mean_size": 1.5}, "PBE0-D3(BJ) against r²SCAN+rVV10": {"on_each_member's_sign": {"agree": 1, "disagree": 0, "too_close_to_tell": 1}, "on_each_pair's_order": {"agree": 1, "disagree": 0}, "mean_difference": 0.095, "mean_absolute_difference_as_percent_of_the_mean_size": 14.2, "mean_absolute_difference_in_changes_between_members_as_percent_of_their_mean_size": 3.7}}}]}